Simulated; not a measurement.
{"formula": "In2Ti2O7", "space_group": "C2/m", "property": "quasiparticle band gap", "method": {"name": "G₀W₀ from r²SCAN with the DFT code's correction for the incomplete basis, without phonons or spin–orbit coupling, but for the values that name the coupling", "program": "The DFT code, with the basis correction from", "known_error": "In our tests on 28 compounds of Ti, V or Cr, G₀W₀ from r²SCAN with the basis correction and the self-energy's diagonal alone missed 9 measured band gaps by 0.3 eV on average (by 6% in the median) and by 0.9 at worst, and was too wide in 7 and too narrow in 2. It lay from 0.27 eV below to 2.61 eV above the 19 measured optical gaps, which excitons can lower, and differed from them by 32% in the median. Spin–orbit coupling was included in 24 of those tests."}, "notes": ["For the gap with spin–orbit coupling, each band edge is moved as the coupling moves it in r²SCAN.", "Excitons absorb light below this gap: by some tens of meV in a covalent semiconductor, by up to several tenths of an eV in an oxide, and by 1 to 4 eV where molecular ions or separate groups, such as NO₂⁻ or VO₄³⁻, hold them.", "Coordinates of k are in the reciprocal axes of the conventional cell."], "caution": "Some of these results are doubtful; see the notes after them.", "structure": {"cell": {"a": 6.493, "b": 9.064, "c": 5.208, "beta": 100.72}, "sites": [["In", "4g", 0, 0.3117, 0], ["Ti", "4i", 0.2501, 0, 0.3994], ["O", "2c", 0, 0, 0.5], ["O", "4i", 0.429, 0, 0.7271], ["O", "8j", 0.2322, 0.1699, 0.2062]], "relaxed_in": "r²SCAN", "starting_structure": "a calculated one, made by putting other elements into a structure from the Materials Project or the Crystallography Open Database and relaxing it with the learned potential PET-OMat"}, "values": {"band_gap_eV": 5.17, "gap_type": "direct, or nearly so", "valence_top_at": "Γ", "conduction_bottom_at": "Γ", "least_direct_gap_eV": 5.17, "numerical_error_eV": 0.25, "quasiparticle_weight_at_valence_top": 0.75, "quasiparticle_weight_at_conduction_bottom": 0.8, "gap_between_the_same_states_in_r²SCAN_eV": 3.8, "gap_between_the_same_states_with_bare_exchange_eV": 13.6, "band_gap_with_spin_orbit_eV": 5.17, "least_direct_gap_with_spin_orbit_eV": 5.17}, "ground_state": {"method": "r²SCAN", "program": "dft", "energy_above_hull_meV_per_atom": 33, "band_gap_eV": 3.8, "magnetic_order": "none"}, "notes_on_the_results": {"notes": ["Other k-points, in another valley or along a flat band, lie so near an edge in energy that whether the gap is direct is too close to tell. Taken at face value, the valence band is 0.03 eV lower at a point near k = (0.2, 0, 0.33) than at Γ.", "On 36 k-points, with the screening and the empty bands cut off at 100 eV, G₀W₀'s gap is an unconverged 4.87 eV between the final edge states. Extrapolating the mesh, from 24 and 36 points, changes that by −0.01 eV. The DFT code's own correction for the incomplete basis, taken from two further runs on that finer mesh, one without it and one with it and with the program's own choice of bands and screening cutoff, changes it by +0.31 eV. The numerical error is about ±0.25 eV, mostly from the basis. The basis's share of that error isn't measured for this crystal, but is taken as 40% of the correction, and at least 0.25 eV.", "The compact d levels of Ti converge very slowly with the basis in GW, so where they form a band edge, the gap rests on the DFT code's correction for that basis, and may be off by a few tenths of an eV. Its accuracy isn't established for Ti, where the error may be larger.", "Spin–orbit coupling changes r²SCAN's gap by under 0.02 eV.", "As is usual, this G₀W₀ takes only the self-energy's diagonal, and linearises the quasiparticle equation. The weights Z are from the runs without the basis correction.", "The DFT code gives the quasiparticle levels and their correction for the basis, and our own scripts extrapolate them in k-points and interpolate them onto a denser mesh of k-points."]}, "run_times": {"this_property": ["G₀W₀@r²SCAN quasiparticle energies with their ground state, 2 runs (11 atoms, 388 bands, 100 eV screening cutoff): 29 s (24 k-points) and 39 s (36 k-points) on 4 vCPUs (AMD EPYC).", "r²SCAN single point with band energies, 2 runs (11 atoms, 64 k-points): 6 s (bands at 1 k-point) and 8 s (bands at 18 k-points) on 4 vCPUs (AMD EPYC).", "G₀W₀@r²SCAN quasiparticle energies without the basis correction, with their ground state (11 atoms, 36 k-points, 388 bands, 100 eV screening cutoff): 83 s on 4 vCPUs (Intel Xeon).", "G₀W₀@r²SCAN quasiparticle energies with the basis correction, with their ground state (11 atoms, 36 k-points, 271 bands, 101 eV screening cutoff): 90 s on 4 vCPUs (Intel Xeon).", "r²SCAN+SOC single point with band energies (11 atoms, 64 k-points, with a search for the band edges over many further k-points): 11 s on 16 vCPUs (AMD EPYC).", "Together these used 20 vCPU-minutes."]}}